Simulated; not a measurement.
{"formula": "CoZn", "space_group": "P4/mmm", "property": "electric field gradients and quadrupole couplings", "method": {"name": "r²SCAN", "program": "dft", "known_error": "In our tests on 74 crystals, none a known magnet or with a U, 83 quadrupole couplings lay typically 10% from the measured ones, but small ones can be far off, and in four salts with nearly degenerate d orbitals Fe's Mössbauer splittings were mostly 1.6 to 3 times too large."}, "notes": ["The gradients are for atoms at rest. Vzz is the tensor's principal value of largest size. A coupling is the size of eQVzz/h, for the isotope's tabulated quadrupole moment Q (Stone, IAEA, INDC(NDS)-0833, 2021).", "The gradients are those of the magnetic state, whose order, uneven filling of the orbitals or slight distortion can give a site a gradient or an asymmetry that the structure's symmetry forbids. Where it makes a site's atoms differ, the largest is given. An NQR line leaves out the hyperfine field of that order, which would split it.", "The remaining notes are on the crystal's structure and ground state.", "r²SCAN puts the magnetic metals Cr, Fe and Co too low in energy beside many of their compounds, so one that has been made can seem unstable, most of all where that element is among its competing phases.", "r²SCAN can give a metal moments that are too large, or that the real one lacks, and can choose the wrong order."], "caution": "Some of these results are doubtful; see the notes after them.", "structure": {"cell": {"a": 2.513, "c": 3.815}, "sites": [["Co", "1a", 0, 0, 0], ["Zn", "1d", 0.5, 0.5, 0.5]], "relaxed_in": "r²SCAN", "starting_structure": "a calculated one from the Alexandria database"}, "values": {"sites": {"Co": {"Vzz_1e21_V_per_m2": -4.05, "asymmetry": 0.0, "Vzz_axis": "along c", "isotope": "59Co", "quadrupole_coupling_size_MHz": 41.1, "highest_NQR_line_MHz": 8.82}, "Zn": {"Vzz_1e21_V_per_m2": -4.24, "asymmetry": 0.0, "isotope": "67Zn", "quadrupole_coupling_size_MHz": 12.5, "highest_NQR_line_MHz": 3.75}}}, "ground_state": {"method": "r²SCAN", "program": "dft", "energy_above_hull_meV_per_atom": 71, "magnetic_order": "antiferromagnetic"}, "notes_on_the_results": {"notes": ["By Löwdin's projections, Co's d orbitals hold 7.90 electrons, and dxy + dx²−y² − (dxz + dyz)/2 − dz² is −0.28, with z along the axis of Vzz. These counts move charge from anions to cations, so they compare only between sites with like neighbours, and to about 0.03 electron. A positive imbalance makes Vzz more positive, but uneven p orbitals, which aren't counted, often outweigh it.", "At Zn, a coarser mesh of k-points may change the gradient by up to a quarter, or by 0.04 × 10²¹ V/m² where it is small.", "The remaining notes are on the crystal's structure and ground state.", "Another structure of this formula, one from Alexandria in space group P4/nmm, lies 9 meV per atom below the crystal."]}, "run_times": {"this_property": ["r²SCAN single point with electric field gradients, 2 runs (4 atoms, spin-polarised): 23 s (8,064 k-points) and 39 s (20,480 k-points) on 16 vCPUs (Intel Xeon).", "r²SCAN single point (4 atoms, 4,800 k-points, spin-polarised): 74 s on 4 vCPUs (Intel Xeon).", "Together these used 21 vCPU-minutes."]}}